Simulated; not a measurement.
{"formula": "KNiPS4", "space_group": "P4_2/mnm", "property": "infrared spectrum", "method": {"name": "r²SCAN+rVV10, from the harmonic vibrations at Γ and the Born charges, with the response to a field in r²SCAN", "program": "dft", "known_error": "In our tests of r²SCAN on 200 measured infrared and Raman lines of 41 crystals, half of the frequencies were within 1.6% and nine in ten within 7%, soft ones worst, but no intensity was compared with a measurement."}, "notes": ["By symmetry, the optical modes are 5A1g + 5B1g + 6B2g + 8Eg, seen in Raman spectra alone; 6A2u + 14Eu, seen in infrared spectra alone; and 3A1u + 4A2g + 6B1u + 2B2u, seen in neither.", "Only a few kinds of bond are examined in naming a mode's motion, so it may also stretch others.", "The lines are at their harmonic, transverse frequencies. Stability away from Γ wasn't calculated. Intensities are areas, averaged over directions and for a mole of the formula as it's written. A relative one has the largest as 100, and is null where symmetry forbids the line. Brackets give the direction of the field that is absorbed. Only the main shares of the kinetic energy are given.", "The remaining notes are on the crystal's structure and ground state.", "The gap in r²SCAN+rVV10 is typically 20 to 30% too narrow, by our tests."], "structure": {"cell": {"a": 8.243, "c": 10.558}, "sites": [["K", "4d", 0, 0.5, 0.25], ["Ni", "2a", 0, 0, 0], ["Ni", "2b", 0, 0, 0.5], ["P", "4f", 0.2495, 0.2495, 0], ["S", "8i", 0.2337, 0.4969, 0], ["S", "8j", 0.1354, 0.1354, 0.1463]], "relaxed_in": "r²SCAN+rVV10", "starting_structure": "a calculated one from the Materials Project"}, "values": {"infrared_active_lines": 20, "strongest_line_cm-1": 596, "its_intensity_km_per_mol": 803, "total_intensity_km_per_mol": 1441, "highest_polar_longitudinal_frequency_cm-1": 618, "lines": [{"frequency_cm-1": 35, "symmetry": "Eu (⊥ c)", "relative_intensity": 0, "raman_active": false, "kinetic_energy": "S 56%, Ni 27%"}, {"frequency_cm-1": 50, "symmetry": "Eg", "relative_intensity": null, "raman_active": true, "kinetic_energy": "S 48%, K 45%"}, {"frequency_cm-1": 60, "symmetry": "B1u", "relative_intensity": null, "raman_active": false, "kinetic_energy": "S 53%, Ni 35%"}, {"frequency_cm-1": 62, "symmetry": "B1g", "relative_intensity": null, "raman_active": true, "kinetic_energy": "S 75%, P 19%"}, {"frequency_cm-1": 67, "symmetry": "A2g", "relative_intensity": null, "raman_active": false, "kinetic_energy": "S 80%, P 20%"}, {"frequency_cm-1": 76, "symmetry": "Eu (⊥ c)", "relative_intensity": 0, "raman_active": false, "kinetic_energy": "S 37%, Ni 33%, K 29%"}, {"frequency_cm-1": 79, "symmetry": "Eg", "relative_intensity": null, "raman_active": true, "kinetic_energy": "S 58%, K 39%"}, {"frequency_cm-1": 81, "symmetry": "A2u (∥ c)", "relative_intensity": 0, "raman_active": false, "kinetic_energy": "S 47%, Ni 43%"}, {"frequency_cm-1": 81, "symmetry": "A1u", "relative_intensity": null, "raman_active": false, "kinetic_energy": "K 51%, S 49%"}, {"frequency_cm-1": 88, "symmetry": "Eg", "relative_intensity": null, "raman_active": true, "kinetic_energy": "K 52%, S 41%"}, {"frequency_cm-1": 89, "symmetry": "B1u", "relative_intensity": null, "raman_active": false, "kinetic_energy": "Ni 57%, S 42%"}, {"frequency_cm-1": 100, "symmetry": "Eu (⊥ c)", "relative_intensity": 7, "raman_active": false, "kinetic_energy": "K 76%, Ni 16%"}, {"frequency_cm-1": 106, "symmetry": "Eu (⊥ c)", "relative_intensity": 0, "raman_active": false, "kinetic_energy": "K 71%, Ni 17%"}, {"frequency_cm-1": 109, "symmetry": "B2u", "relative_intensity": null, "raman_active": false, "kinetic_energy": "S 100%"}, {"frequency_cm-1": 121, "symmetry": "Eg", "relative_intensity": null, "raman_active": true, "kinetic_energy": "K 53%, S 43%"}, {"frequency_cm-1": 123, "symmetry": "A1u", "relative_intensity": null, "raman_active": false, "kinetic_energy": "S 81%, K 19%"}, {"frequency_cm-1": 123, "symmetry": "A2u (∥ c)", "relative_intensity": 4, "raman_active": false, "kinetic_energy": "K 56%, Ni 43%"}, {"frequency_cm-1": 125, "symmetry": "B1g", "relative_intensity": null, "raman_active": true, "kinetic_energy": "K 92%"}, {"frequency_cm-1": 137, "symmetry": "B2g", "relative_intensity": null, "raman_active": true, "kinetic_energy": "K 99%"}, {"frequency_cm-1": 157, "symmetry": "Eg", "relative_intensity": null, "raman_active": true, "kinetic_energy": "S 90%"}, {"frequency_cm-1": 158, "symmetry": "B2u", "relative_intensity": null, "raman_active": false, "kinetic_energy": "S 100%"}, {"frequency_cm-1": 162, "symmetry": "B1u", "relative_intensity": null, "raman_active": false, "kinetic_energy": "Ni 47%, S 44%"}, {"frequency_cm-1": 164, "symmetry": "Eu (⊥ c)", "relative_intensity": 0, "raman_active": false, "kinetic_energy": "Ni 50%, S 38%"}, {"frequency_cm-1": 169, "symmetry": "Eu (⊥ c)", "relative_intensity": 0, "raman_active": false, "kinetic_energy": "S 61%, Ni 38%"}, {"frequency_cm-1": 171, "symmetry": "A2u (∥ c)", "relative_intensity": 1, "raman_active": false, "kinetic_energy": "S 42%, Ni 31%, K 18%"}, {"frequency_cm-1": 173, "symmetry": "A1u", "relative_intensity": null, "raman_active": false, "kinetic_energy": "S 71%, K 29%"}, {"frequency_cm-1": 204, "symmetry": "A2g", "relative_intensity": null, "raman_active": false, "kinetic_energy": "S 82%, P 18%"}, {"frequency_cm-1": 207, "symmetry": "B1g", "relative_intensity": null, "raman_active": true, "kinetic_energy": "S 80%, P 18%"}, {"frequency_cm-1": 207, "symmetry": "Eg", "relative_intensity": null, "raman_active": true, "kinetic_energy": "S 82%, P 17%"}, {"frequency_cm-1": 214, "symmetry": "A1g", "relative_intensity": null, "raman_active": true, "kinetic_energy": "S 66%, P 34%"}, {"frequency_cm-1": 216, "symmetry": "B2g", "relative_intensity": null, "raman_active": true, "kinetic_energy": "S 67%, P 33%"}, {"frequency_cm-1": 248, "symmetry": "B1u", "relative_intensity": null, "raman_active": false, "kinetic_energy": "S 70%, P 19%"}, {"frequency_cm-1": 249, "symmetry": "Eu (⊥ c)", "relative_intensity": 0, "raman_active": false, "kinetic_energy": "S 69%, P 20%"}, {"frequency_cm-1": 251, "symmetry": "A2u (∥ c)", "relative_intensity": 2, "raman_active": false, "kinetic_energy": "S 69%, P 19%"}, {"frequency_cm-1": 267, "symmetry": "Eu (⊥ c)", "relative_intensity": 32, "raman_active": false, "kinetic_energy": "S 71%, P 23%"}, {"frequency_cm-1": 274, "symmetry": "Eg", "relative_intensity": null, "raman_active": true, "kinetic_energy": "S 98%"}, {"frequency_cm-1": 290, "symmetry": "B1g", "relative_intensity": null, "raman_active": true, "kinetic_energy": "S 98%"}, {"frequency_cm-1": 291, "symmetry": "A2g", "relative_intensity": null, "raman_active": false, "kinetic_energy": "S 99%"}, {"frequency_cm-1": 314, "symmetry": "A1g", "relative_intensity": null, "raman_active": true, "kinetic_energy": "S 98%"}, {"frequency_cm-1": 315, "symmetry": "B2g", "relative_intensity": null, "raman_active": true, "kinetic_energy": "S 99%"}, {"frequency_cm-1": 331, "symmetry": "A1g", "relative_intensity": null, "raman_active": true, "kinetic_energy": "S 96%"}, {"frequency_cm-1": 334, "symmetry": "B2g", "relative_intensity": null, "raman_active": true, "kinetic_energy": "S 96%"}, {"frequency_cm-1": 347, "symmetry": "A2u (∥ c)", "relative_intensity": 0, "raman_active": false, "kinetic_energy": "S 50%, Ni 49%"}, {"frequency_cm-1": 348, "symmetry": "B1u", "relative_intensity": null, "raman_active": false, "kinetic_energy": "S 50%, Ni 49%"}, {"frequency_cm-1": 355, "symmetry": "Eu (⊥ c)", "relative_intensity": 5, "raman_active": false, "kinetic_energy": "Ni 66%, S 34%"}, {"frequency_cm-1": 360, "symmetry": "Eu (⊥ c)", "relative_intensity": 0, "raman_active": false, "kinetic_energy": "S 50%, Ni 49%"}, {"frequency_cm-1": 366, "symmetry": "Eu (⊥ c)", "relative_intensity": 4, "raman_active": false, "kinetic_energy": "Ni 63%, S 37%"}, {"frequency_cm-1": 424, "symmetry": "Eu (⊥ c)", "relative_intensity": 0, "raman_active": false, "kinetic_energy": "S 100%"}, {"frequency_cm-1": 434, "symmetry": "B2g", "relative_intensity": null, "raman_active": true, "kinetic_energy": "S 100%"}, {"frequency_cm-1": 435, "symmetry": "A1g", "relative_intensity": null, "raman_active": true, "kinetic_energy": "S 100%"}, {"frequency_cm-1": 552, "symmetry": "A2g", "relative_intensity": null, "raman_active": false, "kinetic_energy": "P 61%, S 39%", "motion": "stretches P–S"}, {"frequency_cm-1": 553, "symmetry": "B1g", "relative_intensity": null, "raman_active": true, "kinetic_energy": "P 61%, S 39%", "motion": "stretches P–S"}, {"frequency_cm-1": 558, "symmetry": "Eg", "relative_intensity": null, "raman_active": true, "kinetic_energy": "P 61%, S 39%", "motion": "stretches P–S"}, {"frequency_cm-1": 560, "symmetry": "Eu (⊥ c)", "relative_intensity": 14, "raman_active": false, "kinetic_energy": "P 58%, S 41%", "motion": "stretches P–S"}, {"frequency_cm-1": 567, "symmetry": "A2u (∥ c)", "relative_intensity": 9, "raman_active": false, "kinetic_energy": "P 57%, S 41%", "motion": "stretches P–S"}, {"frequency_cm-1": 572, "symmetry": "B1u", "relative_intensity": null, "raman_active": false, "kinetic_energy": "P 58%, S 41%", "motion": "stretches P–S"}, {"frequency_cm-1": 596, "symmetry": "Eu (⊥ c)", "relative_intensity": 100, "raman_active": false, "kinetic_energy": "P 60%, S 39%", "motion": "stretches P–S"}, {"frequency_cm-1": 605, "symmetry": "A1g", "relative_intensity": null, "raman_active": true, "kinetic_energy": "P 61%, S 39%", "motion": "stretches P–S"}, {"frequency_cm-1": 619, "symmetry": "B2g", "relative_intensity": null, "raman_active": true, "kinetic_energy": "P 62%, S 38%", "motion": "stretches P–S"}]}, "ground_state": {"method": "r²SCAN+rVV10", "program": "dft", "energy_above_hull_meV_per_atom": 19, "magnetic_order": "none"}, "notes_on_the_results": {"notes": ["The Born charges, as means over directions and each element's atoms, are 1.21 for K, −0.01 for Ni, 2.52 for P and −0.93 for S. A line's dipole needn't follow from the mean Born charges, since their principal values run from −0.27 to 0.28 for Ni, from 1.18 to 5.16 for P and from −1.59 to −0.45 for S."]}, "run_times": {"this_property": ["r²SCAN+rVV10 finite-difference Γ-point phonons with their ground state (28 atoms, 36 k-points): 6.0 min on 16 vCPUs (Intel Xeon).", "r²SCAN DFPT permittivity and Born charges with their ground state (28 atoms, 36 k-points, further k-points of its own for the field's response): 36 s on 16 vCPUs (AMD EPYC).", "Together these used 1.7 vCPU-hours."]}}